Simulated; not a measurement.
{"formula": "YOsB2", "space_group": "Pnma", "property": "orbital make-up of the electronic states", "method": {"name": "r²SCAN, with Löwdin's projections of the states", "program": "our DFT code", "known_error": "In our tests on 61 crystals, our DFT code and VASP agreed within 0.05 eV on a centre and 1 point on a share nine times in ten, but another choice of orbitals often changes a share by 10 to 60% of itself, and typically moves a centre by 0.1 eV, or by 0.3 for an early metal's d and 0.7 for a metal's p."}, "notes": ["Our DFT code projects the states on free atoms' orbitals, made orthogonal by Löwdin's method, and our own script averages over energy, so counts and shares are approximate.", "A shell's centre is the mean energy of the middle 80% of its filled states, over all its element's atoms, and its marks are the means around their 10% and 90% points. Its count includes its share of the bonds, so a formally empty shell has one too.", "Energies are from the Fermi level, and states are counted down to −12 eV, or −17 for Y 4d and B 2p. A shell may have gaps between its marks, so its centre is a mean and needn't be a level. Weight in a distant band can pull a mark far out, and the centre too.", "Densities of states are of both spins, and are converged to about 5%, except beside narrow peaks and in dips. Those at the Fermi level are averaged over about 0.1 eV, so beside a steep edge they take in its tail.", "The rest of the states lies in shells that aren't named, such as most elements' outer s, or in no orbital, as between the atoms. Most metals' empty p shells aren't projected on, so their neighbours' counts and shares take in part of that weight.", "The d shell of Y is wide enough to take in part of the neighbours' states, so its weight in the filled states and at the Fermi level can be too high.", "These states are calculated without spin–orbit coupling, which would split Os 5d."], "values": {"filled_shells": {"Y 4d": {"electrons_per_atom": 2.1, "centre_eV": -3.03, "lower_mark_eV": -8.0, "upper_mark_eV": -0.6}, "Os 5d": {"electrons_per_atom": 6.8, "centre_eV": -3.15, "lower_mark_eV": -6.3, "upper_mark_eV": -0.9}, "B 2p": {"electrons_per_atom": 2.5, "centre_eV": -4.28, "lower_mark_eV": -8.6, "upper_mark_eV": -1.1}}, "states_at_the_fermi_level_per_eV_per_atom": 0.36, "mean_states_per_eV_per_atom_in_ranges_from_the_fermi_level": {"−1.5 to 0 eV": 0.46, "−0.3 to 0 eV": 0.51, "0 to 0.3 eV": 0.37, "0 to 1.5 eV": 0.23}, "shares_at_the_fermi_level_percent": {"Os 5d": 52, "B 2p": 26, "Y 4d": 16, "the rest": 6}, "states_at_the_fermi_level_per_eV_per_atom_of_its_element": {"Y 4d": 0.23, "Os 5d": 0.75, "B 2p": 0.19}}, "structure": {"cell": {"a": 5.89, "b": 5.306, "c": 6.371}, "sites": [["Y", "4c", 0.0099, 0.25, 0.1649], ["Os", "4c", 0.1765, 0.25, 0.6806], ["B", "8d", 0.1365, 0.5826, 0.4599]], "relaxed_in": "r²SCAN", "starting_structure": "a calculated one from the Materials Project"}, "ground_state": {"method": "r²SCAN", "program": "our DFT code", "energy_above_hull_meV_per_atom": 0, "magnetic_order": "none"}, "notes_on_the_results": {"notes": ["Within 1.5 eV of the Fermi level the density of states, per eV and atom and averaged over about 0.1 eV, is highest (0.73) at −1.05 eV. Within 1.5 eV of the Fermi level it is lowest (0.070) at +0.95 eV."]}, "run_times": {"this_property": ["Our DFT code, r²SCAN single point with density of states (16 atoms, 252 k-points, 1,573-point k-mesh for the density of states): 30 s on 16 vCPUs (AMD EPYC)."]}}